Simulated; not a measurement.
{"formula": "BaSrMgWO6", "space_group": "F-43m", "property": "band gap under pressure", "method": {"name": "r²SCAN, from cells of slightly less and more volume with the shape and atoms relaxed, at 0 K", "program": "dft", "known_error": "In our tests of r²SCAN on nine mostly stiff crystals without moments, the gap's dE/d ln V was on average 1.0 eV from the measured one and its dE/dP 7 meV per GPa, though a soft crystal's error per GPa can be many times that."}, "notes": ["The slopes leave out spin–orbit coupling, which can change them.", "The remaining notes are on the crystal's structure and ground state.", "In a wide-gap oxide of Ti, V, Nb, Ta, Mo or W, the gap in r²SCAN is typically 0 to 15% below the measured edge of absorption, by our tests."], "values": {"gap_slope_with_pressure_meV_per_GPa": 8.6, "gap_slope_with_log_volume_eV": -1.2, "least_direct_gap_slope_with_log_volume_eV": -1.29, "hydrostatic_bulk_modulus_GPa": 140}, "structure": {"cell": {"a": 8.017}, "sites": [["Ba", "4a", 0, 0, 0], ["Sr", "4b", 0.5, 0.5, 0.5], ["Mg", "4c", 0.25, 0.25, 0.25], ["W", "4d", 0.75, 0.75, 0.75], ["O", "24g", 0.5101, 0.25, 0.25]], "relaxed_in": "r²SCAN", "starting_structure": "a calculated one from the Materials Project"}, "ground_state": {"method": "r²SCAN", "program": "dft", "energy_above_hull_meV_per_atom": 11, "band_gap_eV": 3.32, "band_gap_with_spin_orbit_eV": 3.29, "magnetic_order": "none"}, "notes_on_the_results": {"notes": ["With 2% less and more volume (steps of 0.02 in ln V), and the shape and atoms relaxed, the pressure changes by +2.94 and −2.67 GPa, which is a bulk modulus of 140 GPa.", "The r²SCAN gap changes by +25 meV when squeezed and by −23 meV when stretched, so dE/d ln V is −1.20 eV and dE/dP is 8.6 meV per GPa.", "The least direct gap changes by +26 meV when squeezed and by −25 meV when stretched, so its dE/d ln V is −1.29 eV and its dE/dP is 9.2 meV per GPa."]}, "run_times": {"this_property": ["r²SCAN relaxation in a fixed cell, 3 runs (10 atoms, 7×7×7 k-mesh): from 9 s (1 step) to 15 s (3 steps) on 4 vCPUs (AMD EPYC), summing to 37 s.", "r²SCAN single point with band energies, 3 runs (10 atoms, 4×4×4 k-mesh, bands at 23 k-points): 8 to 9 s each on 4 vCPUs (AMD EPYC), summing to 26 s.", "Together these used 4.2 vCPU-minutes."]}}